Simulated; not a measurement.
{"formula": "YSi2", "space_group": "I4_1/amd", "property": "lattice thermal conductivity", "of": {"temperature_K": 600}, "method": {"name": "the phonons' Boltzmann equation with three-phonon, four-phonon and isotope scattering but none by electrons, and wave-like tunnelling between branches, on forces from r²SCAN", "program": "The DFT code, phono3py 4.13 and FourPhonon 1.3, with our own scripts for the force constants", "known_error": "In our tests near 300 K, some in PBEsol, crystals that were too anharmonic for this method or had imaginary modes came out at 0.3 to 4 times the measured value."}, "notes": ["In r²SCAN the crystal has no gap, or one of under 0.1 eV. Heat that electrons carry, which is most of a good metal's, is left out, and so is their scattering of phonons. In our test, InAs, InSb and black phosphorus, whose calculated gaps are under 0.1 eV, came within 13% of their measured conductivities. Cu, TiC and θ-TaN came within 15% of the lattice's part in published calculations that have that scattering, but W was 4 times as high. Al was about 2 to 3.5 times as high as published even without it. TiN, HfN, TaC and NbC, which were checked for their high values, were 4 to 9 times as high as published lattice parts.", "The supercells' electrons are smeared by 0.2 eV, which weakens any anomaly that comes from the Fermi surface.", "Wavevectors q are in the reciprocal axes of the conventional cell."], "caution": "Some of these results are doubtful; see the notes after them.", "structure": {"origin_choice": 2, "cell": {"a": 4.01, "c": 14.324}, "sites": [["Y", "4a", 0, 0.75, 0.125], ["Si", "8e", 0, 0.25, 0.2922]], "relaxed_in": "r²SCAN", "starting_structure": "a calculated one from the Materials Project"}, "values": {"conductivity_W_per_m_K": null}, "ground_state": {"method": "r²SCAN", "program": "dft", "energy_above_hull_meV_per_atom": 78, "magnetic_order": "none"}, "notes_on_the_results": {"notes": ["The conductivity isn't settled, since in displacements as large as thermal motion's at 600 K the cubic forces are 30.5% of the harmonic ones, and we trust force constants of the lattice at rest only up to 30%. Its phonons' widths are on average 6.3% of their frequencies. The fitted force constants give no imaginary phonon.", "The solution itself came to 1.57 W/(m K), as a mean over directions. That and the figures below may be far off, and count as no values. In our tests, crystals that were too anharmonic mostly came out at 0.4 to 0.9 times their measured conductivities, but CuI at 4 times. The force constants were fitted to the forces in 108 randomly displaced supercells, without the long-range forces of Born charges, which need a gap.", "By direction, the solution came to 1.78 W/(m K) in the plane of a and b, and 1.17 along c.", "The heat capacity is 2.10 MJ/(m³ K). In displacements as large as classical thermal motion's, the cubic forces are 31% of the harmonic ones. The strongest bonds set that figure, which says little of a loosely held atom. Over all the modes, most of which carry little heat, the phonons' widths are on average 6.3% of their frequencies. Four-phonon collisions make 8% of the scattering of those that carry the heat.", "Half of the heat is carried by phonons below 74 cm⁻¹, and nine tenths below 232, in a spectrum that reaches 428. Half is carried by free paths of over 3.7 nm, in modes that hold 3.3% of the heat capacity. Half is carried by phonons that are faster than 2.9 km/s, and half by those that live longer than 1.2 ps. These medians follow whichever modes still carry the heat, so more scattering can raise them.", "By frequency, in steps of 50 cm⁻¹ from zero, the shares of the heat are 28, 42, 13, 3, 6 and 5%, with 4% above 300. By branch, counted from the lowest at each wavevector, the first 6 carry 20, 23, 27, 7, 3 and 1%, and the other 12 together 19%.", "These are the 8 modes with the largest shares of the heat on this mesh of 2,250 wavevectors, each with its number of equivalent wavevectors, its frequency, speed and lifetime, and their joint share: branch 3 at q = (1/15, 0, 0), ×4, 28 cm⁻¹, 5.1 km/s, 17 ps, 4.5%; branch 3 at q = (1/15, 0, 1/5), ×8, 38 cm⁻¹, 5.1 km/s, 5.9 ps, 2.5%; branch 3 at q = (1/15, 1/15, 1/5), ×8, 50 cm⁻¹, 5.2 km/s, 4.1 ps, 1.6%; branch 3 at q = (1/15, 1/15, 0), ×4, 46 cm⁻¹, 5.6 km/s, 5.8 ps, 1.5%; branch 3 at q = (0, 0, 1/5), ×2, 22 cm⁻¹, 4.8 km/s, 14 ps, 1.2%; branch 2 at q = (1/15, 0, 0), ×4, 20 cm⁻¹, 3.5 km/s, 9.1 ps, 1.2%; branch 3 at q = (2/15, 1/15, 1/5), ×16, 71 cm⁻¹, 4.8 km/s, 2.0 ps, 1.1%; branch 3 at q = (2/15, 0, 1/5), ×8, 61 cm⁻¹, 5.0 km/s, 3.6 ps, 1.1%. The modes nearest Γ also stand for the longer waves that the mesh misses, so their shares, and those of the lowest frequencies, depend on the mesh.", "It would be 9% higher without four-phonon scattering, the same with one isotope of each element, and 7% lower by relaxation times, which treat every collision as resisting the flow. Tunnelling between modes gives 15% of it, or 0.24 W/(m K), which is left out of the shares of the heat above. Tunnelling isn't calculated again for any figure in grains, with one isotope or without four-phonon scattering. Our own correction for the longest sound waves, which phono3py's mesh samples poorly, gives 5% of the conductivity. In grains of 100 nm, whose walls scatter every phonon, it is 1.46 W/(m K), or 93% as much.", "At 600 K its phonons are strongly damped. Heat then also shifts their frequencies, which is left out, and can change the value by a third or more.", "A separate calculation of its harmonic spectrum, by frozen waves, found no imaginary mode at its own wavevectors.", "The remaining notes are on the crystal's structure and ground state.", "Learned potentials relaxed some other structures of this formula and put them higher, and DFT didn't calculate them, so one may still be lower."]}, "run_times": {"this_property": ["Drawing of randomly displaced supercells: 1 s on 4 vCPUs (AMD EPYC).", "r²SCAN single point, 110 runs: from 6 s (18 atoms, 60 k-points) to 21 s (30 atoms, 80 k-points) on 16 vCPUs, summing to 21 min.", "r²SCAN single point, 2 runs (18 atoms, 48 k-points): 13 to 16 s each on 4 vCPUs (AMD EPYC).", "phono3py and FourPhonon, phonon Boltzmann transport with three-phonon scattering and randomly sampled four-phonon processes, after a fit of force constants to given forces (6 atoms, 2,250 three-phonon q-points): 2.7 min on 16 vCPUs (AMD EPYC).", "Together these used 6.3 vCPU-hours."]}}